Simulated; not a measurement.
{"formula": "CuMg2WO6", "space_group": "P1", "property": "band gap", "method": {"name": "HSE06, without phonons or spin–orbit coupling, but for the values that name the coupling", "program": "dft", "known_error": "In our tests on nine magnetic oxides of copper, HSE06's gap was always wider than the measured one, by 1.4 eV on average."}, "notes": ["Whether the gap is direct is judged in the zone of the magnetic cell, which is twice as large as the crystal's primitive cell and folds its bands.", "Excitations within a partly filled d shell can absorb light far below this gap.", "That is with the moments along c, and is only an estimate, since a magnet's band edges may be other states in the two methods.", "The remaining notes are on the crystal's structure and ground state.", "r²SCAN can choose the wrong magnetic order, or give one to a crystal that really has none."], "values": {"band_gap_eV": 3.09, "gap_type": "indirect, but nearly direct", "least_direct_gap_eV": 3.12, "band_gap_with_spin_orbit_eV": 3.08, "sizes_of_the_largest_moments_within_atomic_spheres_μB": {"Cu": 0.73}}, "structure": {"cell": {"a": 5.053, "b": 5.188, "c": 5.618, "alpha": 62.51, "beta": 63.24, "gamma": 61.49}, "sites": [["Cu", "1a", 0, 0, 0], ["Mg", "1a", 0.2397, 0.2397, 0.2452], ["Mg", "1a", 0.735, 0.7505, 0.7409], ["W", "1a", 0.5324, 0.5435, 0.3518], ["O", "1a", 0.1629, 0.8127, 0.5041], ["O", "1a", 0.3431, 0.6315, 0.0491], ["O", "1a", 0.4576, 0.1769, 0.5266], ["O", "1a", 0.6341, 0.9373, 0.0547], ["O", "1a", 0.8005, 0.4804, 0.5192], ["O", "1a", 0.9116, 0.3678, 0.056]], "relaxed_in": "r²SCAN", "starting_structure": "a calculated one from the Materials Project"}, "ground_state": {"method": "r²SCAN", "program": "dft", "energy_above_hull_meV_per_atom": 93, "band_gap_eV": 0.9, "band_gap_with_spin_orbit_eV": 0.9, "magnetic_order": "antiferromagnetic"}, "notes_on_the_results": {"notes": ["The gap with spin–orbit coupling is HSE06's, less the 0.01 eV that the coupling takes from the gap in r²SCAN on this structure."]}, "run_times": {"this_property": ["HSE06 single point with band energies (20 atoms, 32 k-points, bands at 1 k-point, spin-polarised): 53 s on 16 vCPUs (AMD EPYC)."]}}